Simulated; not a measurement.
{"material": "A monolayer of CuInP₂Se₆, of CuInP₂S₆'s type, at +4% biaxial strain", "series": ["A monolayer of CuInP₂Se₆: the biaxial strain changes"], "method": "Plane-wave PAW DFT in VASP, with static nuclei and a dipole correction, for a free-standing layer. It's relaxed in r²SCAN+rVV10 at 600 eV and 6×6 k-points, and everything is relaxed again in each of r²SCAN, PBEsol and LDA. The strain is from each method's own relaxed lattice (positive is tensile), and is held. No larger cell was tried, so an antipolar or other form could lie lower. HSE06 gives single points on the r²SCAN+rVV10 structures, at 450 eV and 3×3 k-points. Levels are generalised Kohn–Sham ones, on the mesh and the lines of symmetry, or for HSE06 on its mesh and at the main method's edges and valleys. Spin–orbit coupling is left out unless it's named, and starts with spin were tried in r²SCAN+rVV10. The layer's type of structure is assumed, and it may never have been made in that form. The polar form is tested by shaking it and relaxing it again without symmetry, in one cell. A reversal is the same in every cell, on the polar form's lattice. Its path is a climbing-image elastic band without symmetry, by way of the lowest of several forms that lie midway between the polarities. Any other of those that lies under that band's top gets a band too, and the lowest top, to within 1%, is the barrier. It's tested for a lower way beside it, by its curvatures or, if it's a midway form, by a shake. HSE06's barrier is only the highest of its energies at the summits and wells of r²SCAN+rVV10's path, and not its own saddle's. Real layers switch by nuclei and moving walls, so the barrier gives no coercive field or Curie temperature. The FFT grids are set by hand, so that compared runs share them, and VASP warns wherever one is under its accurate size.", "definitions": "The cell is hexagonal, with 10 atoms. The polar shift is the height of the mobile ion (Cu or Ag) over the middle of the chalcogens' two planes. The potential's step is the electrostatic potential in the vacuum above less that below, and so is positive where the dipole points up. An electron's vacuum level is that much higher below than above. The polarisation is the dipole per area, which is ε₀ times the step. The barrier is the top of the path over the polar form, with that form's lattice held.", "known_errors": ["Against measurements, r²SCAN+rVV10's mean absolute error, as a share of their mean, is 0.4% for lattice constants (16 values; 8% in changes between like cases, with 15 of 16 the right way; mark met); 21% for polar displacements in the types of NbOI₂ and CuInP₂S₆ (8 values, mostly too low; 33% in changes between like cases, with 5 of 5 the right way; mark missed); 5% for the metals' pairing in NbOI₂'s type (3 values, mostly too high; 16% in changes between like cases, with 3 of 3 the right way; mark met); and it's right on whether one cell is polar, antipolar or centred for 17 of 17 compounds (mark met). The marks are our own, and were set beforehand. Nearly all those measurements are of bulk crystals, and some at room temperature. They don't include the lattices of SnS, SnSe, GeS or GeSe, on which the methods differ far more.", "Polarisations and barriers weren't checked against measurements. In an early sample of these monolayers, r²SCAN+rVV10's barriers differ from the RPA's by 4.6% (4 cases, mostly above, and 8% at worst). A barrier depends steeply on the lattice. Repeats with other shakes and four times the search found no lower form, and moved the relaxed barriers by up to 0.2 meV a cell in SnS, GeSe and In₂Se₃, and 2.5 meV (0.9%) in CuInP₂S₆.", "In an early sample, Quantum ESPRESSO differs from VASP by 0.1% (2 cases, mostly below, and 0.8% at worst) in the polarisation, and 3.0% (2 cases, and 47% at worst) in the barrier. Each such percentage is the sum of the differences' sizes over the sum of the values'. A later case can differ by more than the sample's worst.", "Band edges and gaps weren't checked against measurements. These methods' gaps, HSE06's included, are usually under a free layer's quasiparticle gap."], "verdict": {"r²SCAN+rVV10": "The polar form is a local minimum.", "r²SCAN": "The polar form is a local minimum.", "PBEsol": "The polar form is a local minimum.", "LDA": "The polar form is a local minimum.", "methods_agree_on_whether_it_has_a_stable_polar_form": "yes"}, "form_relaxed_from_a_polar_start": {"r²SCAN+rVV10": {"lattice_A": [6.672], "thickness_A": 3.46, "polar_shift_A": 1.313}, "r²SCAN": {"lattice_A": [6.705], "thickness_A": 3.47, "polar_shift_A": 1.338}, "PBEsol": {"lattice_A": [6.621], "thickness_A": 3.45, "polar_shift_A": 1.31}, "LDA": {"lattice_A": [6.555], "thickness_A": 3.4, "polar_shift_A": 1.302}, "r²SCAN+rVV10_bonds_A": ["In: 3 Se at 2.74, 3 Se at 2.93", "Cu: 3 Se at 2.38"], "tension_along_x_and_y_N_per_m": {"r²SCAN+rVV10": [2.69, 2.69], "r²SCAN": [2.54, 2.54], "PBEsol": [2.42, 2.42], "LDA": [2.75, 2.75]}, "polarisation_pC_per_m": {"r²SCAN+rVV10": 3.33, "r²SCAN": 3.42, "PBEsol": 2.92, "LDA": 2.79, "HSE06": 3.35}, "potential's_step_V": {"r²SCAN+rVV10": 0.376, "r²SCAN": 0.386, "PBEsol": 0.33, "LDA": 0.316, "HSE06": 0.378}, "gap_eV": {"r²SCAN+rVV10": 1.024, "r²SCAN": 0.985, "PBEsol": 0.729, "PBEsol with spin–orbit coupling": 0.72, "LDA": 0.764, "HSE06": 1.621}, "valence_and_conduction_edges_against_the_vacuum_above_eV": {"r²SCAN+rVV10": [-5.806, -4.781], "r²SCAN": [-5.803, -4.818], "PBEsol": [-5.592, -4.863], "PBEsol with spin–orbit coupling": [-5.575, -4.855], "LDA": [-5.806, -5.042], "HSE06": [-6.199, -4.578]}, "their_places": {"r²SCAN+rVV10": ["K", "Γ"], "PBEsol with spin–orbit coupling": ["K", "Γ"], "HSE06": ["K", "Γ"]}}, "other_forms'_energies_on_that_lattice_meV_per_cell": {"with no polar shift": {"r²SCAN+rVV10": 234.68, "r²SCAN": 291.52, "PBEsol": 158.51, "LDA": 128.87, "HSE06": 219.55}, "with the mobile ion in the middle plane, moved towards the other metal": {"r²SCAN+rVV10": 120.59, "r²SCAN": 147.25, "PBEsol": 69.92, "LDA": 70.73}, "with the mobile ion in the middle plane, moved towards the phosphorus": {"r²SCAN+rVV10": 166.55, "r²SCAN": 197.58, "PBEsol": 121.72, "LDA": 114.55}}, "reversal_with_the_lattice_held": {"barrier_meV_per_cell": {"r²SCAN+rVV10": 136.49, "r²SCAN": 155.2, "PBEsol": 130.65, "LDA": 119.43, "HSE06": 137.79}, "methods_agree_that_the_top_is_above_the_polar_form": "yes", "route": {"r²SCAN+rVV10": "By the form with the mobile ion in the middle plane, moved towards the other metal, with a top on each side of that.", "r²SCAN": "By the form with the mobile ion in the middle plane, moved towards the other metal, with a top on each side of that.", "PBEsol": "By the form with the mobile ion in the middle plane, moved towards the phosphorus, with a top on each side of that. A band started by way of the form with the mobile ion in the middle plane, moved towards the other metal, or of any lower one that a shake of it led to, has its top at 131.3 meV.", "LDA": "By the form with the mobile ion in the middle plane, moved towards the phosphorus, with a top on each side of that. A band started by way of the form with the mobile ion in the middle plane, moved towards the other metal, or of any lower one that a shake of it led to, has its top at 128.9 meV."}, "r²SCAN+rVV10_path": {"note": "The second half is the first one's image.", "distance_over_all_atoms_A": [0.0, 0.39, 0.76, 1.28, 1.63, 2.07, 2.48], "energy_meV_per_cell": [0.0, 39.5, 111.4, 136.5, 133.3, 128.1, 120.6], "polar_shift_A": [1.31, 1.06, 0.78, 0.45, 0.32, 0.17, 0.0], "potential's_step_V": [0.38, 0.35, 0.28, 0.15, 0.11, 0.07, 0.0], "bonds_at_the_top_A": ["In: 1 Se at 2.72, 1 Se at 2.81, 1 Se at 2.82, 1 Se at 2.86, 1 Se at 2.87, 1 Se at 2.90", "Cu: 1 Se at 2.39, 1 Se at 2.46, 1 Se at 2.47, 1 Se at 3.10, 1 Se at 3.57, 1 Se at 3.58"], "largest_force_left_at_the_top_eV_per_A": 0.014}}, "r²SCAN+rVV10_structure_relaxed_from_a_polar_start": {"cell_A": [[5.7783, -3.3361, 0.0], [5.7783, 3.3361, 0.0], [0.0, 0.0, 18.0]], "fractional_positions": {"Cu": "0.3333 0.3333 0.5725", "In": "0.6667 0.6667 0.4873", "P": "0.0000 0.0000 0.5599; 0.0000 0.0000 0.4354", "Se": "0.9833 0.3308 0.5957; 0.6826 0.3158 0.4034; 0.6859 0.9833 0.5957; 0.0016 0.6826 0.4034; 0.3308 0.6859 0.5957; 0.3158 0.0016 0.4034"}}, "run_times": ["r²SCAN+rVV10 relaxation in VASP, 3 runs (10 atoms): 776 to 1,300 s each on 32 vCPUs (AMD EPYC).", "r²SCAN+rVV10 relaxation in VASP, 6 runs (10 atoms): 647 to 1,954 s each on 16 vCPUs (AMD EPYC, Intel Xeon).", "r²SCAN+rVV10 single point and bands in VASP (10 atoms): 341 s on 32 vCPUs (AMD EPYC).", "r²SCAN+rVV10 elastic band in VASP, 5 runs (10 atoms): 1,936 to 2,852 s each on 32 vCPUs (AMD EPYC).", "r²SCAN relaxation in VASP, 7 runs (10 atoms): 475 to 1,892 s each on 16 vCPUs (AMD EPYC, Intel Xeon).", "r²SCAN single point and bands in VASP (10 atoms): 198 s on 32 vCPUs (Intel Xeon).", "r²SCAN relaxation in VASP, 2 runs (10 atoms): 903 to 1,201 s each on 32 vCPUs (AMD EPYC, Intel Xeon).", "r²SCAN elastic band in VASP, 6 runs (10 atoms): 1,856 to 3,393 s each on 32 vCPUs (AMD EPYC).", "PBEsol relaxation in VASP, 3 runs (10 atoms): 450 to 712 s each on 8 vCPUs (AMD EPYC).", "PBEsol single point and bands in VASP (10 atoms): 210 s on 16 vCPUs (AMD EPYC).", "PBEsol single point and bands with spin–orbit coupling in VASP (10 atoms): 860 s on 32 vCPUs (Intel Xeon).", "PBEsol relaxation in VASP, 5 runs (10 atoms): 815 to 1,363 s each on 16 vCPUs (AMD EPYC, Intel Xeon).", "PBEsol elastic band in VASP, 7 runs (10 atoms): 1,810 to 2,060 s each on 32 vCPUs (AMD EPYC, Intel Xeon).", "LDA relaxation in VASP, 3 runs (10 atoms): 430 to 770 s each on 8 vCPUs (AMD EPYC).", "LDA single point and bands in VASP (10 atoms): 103 s on 16 vCPUs (AMD EPYC).", "LDA relaxation in VASP, 5 runs (10 atoms): 623 to 1,243 s each on 16 vCPUs (AMD EPYC, Intel Xeon).", "LDA elastic band in VASP, 5 runs (10 atoms): 1,566 to 2,138 s each on 32 vCPUs (AMD EPYC, Intel Xeon).", "HSE06 single point in VASP, 4 runs (10 atoms): 279 to 532 s each on 32 vCPUs (AMD EPYC, Intel Xeon).", "r²SCAN+rVV10 single points with spin in VASP (10 atoms): 528 s on 32 vCPUs (AMD EPYC).", "r²SCAN+rVV10 single points with spin in VASP (10 atoms): 425 s on 16 vCPUs (AMD EPYC)."]}